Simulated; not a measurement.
{"formula": "Y4PdPt3", "space_group": "Pm", "property": "electric field gradients and quadrupole couplings", "method": {"name": "r²SCAN", "program": "our DFT code", "known_error": "These runs use's own PAW data, which differ from the ground state's."}, "notes": ["The gradients are for atoms at rest. Vzz is the tensor's principal value of largest size. A coupling is the size of eQVzz/h, for the isotope's tabulated quadrupole moment Q (Stone, IAEA, INDC(NDS)-0833, 2021). A site's number counts its element's sites in the structure's order.", "Spin–orbit coupling is left out, which can move the gradients at and beside Pt. In our tests it moved some heavy elements' by next to nothing, and Bi's in Bi₂Se₃ by over half."], "caution": "Some of these results are doubtful; see the notes after them.", "values": {"sites": {"Y1": {"Vzz_1e21_V_per_m2": 5.33, "asymmetry": 0.52}, "Y2": {"Vzz_1e21_V_per_m2": 3.57, "asymmetry": 0.72}, "Y3": {"Vzz_1e21_V_per_m2": -4.41, "asymmetry": 0.83}, "Y4": {"Vzz_1e21_V_per_m2": -3.48, "asymmetry": 0.79}, "Pd": {"Vzz_1e21_V_per_m2": -6.96, "asymmetry": 0.38, "isotope": "105Pd", "quadrupole_coupling_size_MHz": 111, "highest_NQR_line_MHz": 32.4}, "Pt1": {"Vzz_1e21_V_per_m2": -18.1, "asymmetry": 0.82, "Vzz_axis": "along b"}, "Pt2": {"Vzz_1e21_V_per_m2": -18.6, "asymmetry": 0.72, "Vzz_axis": "along b"}, "Pt3": {"Vzz_1e21_V_per_m2": -16.1, "asymmetry": 0.83, "Vzz_axis": "along b"}}}, "structure": {"cell": {"a": 5.55, "b": 4.516, "c": 7.055, "beta": 89.92}, "sites": [["Y", "1a", 0, 0, 0], ["Y", "1a", 0.2136, 0, 0.5017], ["Y", "1b", 0.4966, 0.5, 0.8627], ["Y", "1b", 0.7184, 0.5, 0.3706], ["Pd", "1a", 0.5111, 0, 0.1424], ["Pt", "1a", 0.7003, 0, 0.6415], ["Pt", "1b", 0.0103, 0.5, 0.7286], ["Pt", "1b", 0.2083, 0.5, 0.2248]], "relaxed_in": "r²SCAN", "starting_structure": "a calculated one from the Open Quantum Materials Database"}, "ground_state": {"method": "r²SCAN", "program": "our DFT code", "energy_above_hull_meV_per_atom": 0, "magnetic_order": "none"}, "notes_on_the_results": {"notes": ["By Löwdin's projections in our DFT code, Pt1's d orbitals hold 9.06 electrons, and dxy + dx²−y² − (dxz + dyz)/2 − dz² is +0.03, with z along the axis of Vzz; Pt2's d orbitals hold 9.07 electrons, and dxy + dx²−y² − (dxz + dyz)/2 − dz² is +0.03, with z along the axis of Vzz; Pt3's d orbitals hold 9.08 electrons, and dxy + dx²−y² − (dxz + dyz)/2 − dz² is +0.02, with z along the axis of Vzz. These counts move charge from anions to cations, so they compare only between sites with like neighbours, and to about 0.03 electron. A positive imbalance makes Vzz more positive, but uneven p orbitals, which aren't counted, often outweigh it.", "The gradient at Pd, Pt1, Pt2 and Pt3 is what is left of large parts that cancel. In our repeats of gradients over 0.3 × 10²¹ V/m² that passed our other checks, our DFT code's and VASP's sizes differed by over a quarter at 3 of 36 sites of Pd.", "At Y1, Y2, Y3, Y4 and Pd, a coarser mesh of k-points may change the gradient by up to a quarter, or by 0.04 × 10²¹ V/m² where it is small.", "We haven't compared a gradient at Pt1, Pt2 and Pt3 with measurement, so the known error doesn't cover it.", "Where the asymmetry is near 1, Vzz's sign and axis say little."]}, "run_times": {"this_property": ["Our DFT code, r²SCAN single point with electric field gradients (8 atoms, 2,160 k-points): 62 s on 16 vCPUs (Intel Xeon).", "Our DFT code, r²SCAN single point with electric field gradients on a coarser k-mesh as a check (8 atoms, 1,008 k-points): 1.9 min on 4 vCPUs (Intel Xeon).", "Our DFT code, r²SCAN single point (8 atoms, 480 k-points): 16 s on 16 vCPUs (AMD EPYC).", "Together these used 28 vCPU-minutes."]}}